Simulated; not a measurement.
{"formula": "Mg3Ni2Sn2", "space_group": "R-3m", "property": "Mössbauer parameters", "of": {"nucleus": "119Sn"}, "method": {"name": "r²SCAN", "program": "dft", "known_error": "In our tests its isomer shifts missed 27 measured ones by 0.12 mm/s on average, and its splittings were typically a quarter off, and too large for tin(II)."}, "notes": ["The parameters are for atoms at rest. Velocities are for the γ ray of 23.87 keV. The splitting has the sign of eQVzz, for the excited level's tabulated quadrupole moment Q of −132 mb (Stone, IAEA, INDC(NDS)-0833, 2021).", "The isomer shift is against CaSnO₃ or SnO₂, from the density at the nucleus by a straight line that is fitted to the measured shifts of 27 sites. How well it ranks similar crystals hasn't been tested.", "Spin–orbit coupling is left out, which can move the gradients at and beside Sn. In our tests it moved some heavy elements' by next to nothing, and Bi's in Bi₂Se₃ by over half."], "structure": {"cell": {"a": 4.462, "c": 21.577}, "sites": [["Mg", "3a", 0, 0, 0], ["Mg", "6c", 0, 0, 0.1351], ["Ni", "6c", 0, 0, 0.2609], ["Sn", "6c", 0, 0, 0.4001]], "relaxed_in": "r²SCAN", "starting_structure": "a calculated one from the Alexandria database"}, "values": {"sites": {"Sn": {"isomer_shift_mm_per_s": 1.75, "quadrupole_splitting_mm_per_s": -2.0, "Vzz_1e21_V_per_m2": 24.2, "asymmetry": 0, "Vzz_axis": "along c"}}}, "ground_state": {"method": "r²SCAN", "program": "dft", "energy_above_hull_meV_per_atom": 70, "magnetic_order": "none"}, "notes_on_the_results": {"notes": ["By Löwdin's projections, Sn's valence shell holds 1.63 s and 3.73 p electrons, of which the p orbital along the axis of Vzz holds 1.09 electrons, and the two across it 1.32 each on average. These counts move charge from anions to cations, so they compare only between sites with like neighbours, and to about 0.03 electron. In our tests such counts followed large changes of a gradient, but not always those of about 10%. In a few test crystals an s electron was worth about +3.6 mm/s of shift, and a p electron −0.4."]}, "run_times": {"this_property": ["r²SCAN single point with electric field gradients (7 atoms, 4,000 k-points): 12 s on 16 vCPUs (AMD EPYC).", "r²SCAN single point with electric field gradients (7 atoms, 1,568 k-points): 20 s on 4 vCPUs (AMD EPYC).", "r²SCAN single point (7 atoms, 864 k-points): 18 s on 4 vCPUs (AMD EPYC).", "Together these used 5.7 vCPU-minutes."]}}